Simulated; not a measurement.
{"formula": "BaYAlSe4", "space_group": "P2_1/m", "property": "effective masses", "method": {"name": "r²SCAN+rVV10 without spin–orbit coupling or phonons, as the bare bands' conductivity masses, averaged over each edge's carriers at 300 K", "program": "The DFT code and BoltzTraP2 26.3.1", "known_error": "In our tests against HSE06 with spin–orbit coupling, r²SCAN's mean masses were 8% off for the electrons of 12 semiconductors and 13% off for the holes of nine, which were mostly too light."}, "notes": ["A carrier's mass is the harmonic mean over directions.", "The distance to the next band is the least at one k-point, among the states within 0.1 eV of the edge.", "Coordinates of k are in the reciprocal axes of the conventional cell.", "The remaining notes are on the crystal's structure and ground state.", "The gap in r²SCAN+rVV10 is typically 20 to 30% too narrow, by our tests."], "structure": {"cell": {"a": 6.741, "b": 6.951, "c": 8.671, "beta": 107.77}, "sites": [["Ba", "2e", 0.2454, 0.25, 0.0595], ["Y", "2e", 0.2265, 0.25, 0.5544], ["Al", "2e", 0.7703, 0.25, 0.6762], ["Se", "2e", 0.5531, 0.25, 0.4098], ["Se", "2e", 0.5766, 0.25, 0.86], ["Se", "4f", 0.012, 0.508, 0.7207]], "relaxed_in": "r²SCAN+rVV10", "starting_structure": "a calculated one from the Alexandria database"}, "values": {"electron_mass_mₑ": 0.6, "electron_masses_by_direction_mₑ": {"at 5° from [10−1]": 0.48, "along b": 0.59, "at 10° from [101]": 0.84}, "electron_density_of_states_mass_mₑ": 0.61, "effective_density_of_conduction_states_at_300_K_per_cm3": 1.2e+19, "conduction_bottom_at": "zone-boundary point k = (0.5, 0, 0)", "distance_to_the_next_conduction_band_eV": 0.86, "hole_mass_mₑ": 0.72, "hole_masses_by_direction_mₑ": {"along b": 0.28, "along [101]": 2.9, "at 16° from [10−1]": 4.1}, "hole_density_of_states_mass_mₑ": 1.3, "effective_density_of_valence_states_at_300_K_per_cm3": 3.7e+19, "valence_top_at": "Γ", "distance_to_the_next_valence_band_eV": 0.31}, "ground_state": {"method": "r²SCAN+rVV10", "program": "dft", "energy_above_hull_meV_per_atom": 64, "magnetic_order": "none"}, "run_times": {"this_property": ["r²SCAN+rVV10 single point with band energies, 6 runs (14 atoms, 24 k-points): from 10 s (bands at 48 k-points) to 27 s (bands at 320 k-points) on 16 vCPUs (AMD EPYC), summing to 2.0 min.", "BoltzTraP2, band interpolation and Boltzmann transport (14 atoms, 3 bands, 621 irreducible k-points): 26 s on 4 vCPUs (AMD EPYC).", "Together these used 33 vCPU-minutes."]}}